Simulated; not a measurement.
{"formula": "RbZnF3", "space_group": "P6_3/mmc", "property": "electronic permittivity and Born charges", "method": {"name": "HSE06 perturbation theory, with the ions held, on the structure from r²SCAN", "program": "dft", "known_error": "In our tests of HSE06 on 19 crystals without moments, the electronic permittivity was typically 2% from the measured one, and at worst 35% too low."}, "notes": ["The indices and the reflectance, at normal incidence, hold well below the gap and above the vibrations, and the polarisability is by Clausius and Mossotti's relation. A single permittivity is a mean over directions, and the single index and the reflectance follow from the mean electronic permittivity. The principal indices are listed lowest first, and the birefringence is their spread.", "Tensors have x along a and y in the plane of a and b, and a Born tensor is that of the atom at its site's listed position, with a row for each direction of the field. An element's sites are numbered in the structure's order.", "The structure's stability wasn't tested in HSE06.", "The remaining notes are on the crystal's structure and ground state.", "The gap of a halide in r²SCAN is typically 25 to 35% too narrow, by our tests."], "values": {"electronic_permittivity": 2.24, "refractive_index": 1.5, "principal_refractive_indices": [1.496, 1.496, 1.501], "birefringence": 0.005, "reflectance_below_the_gap": 0.04, "electronic_polarisability_Å3_per_formula_unit": 5.04, "electronic_permittivity_tensor": [[2.24, 0, 0], [0, 2.24, 0], [0, 0, 2.25]], "born_charges_e": [{"site": "Rb1", "mean": 1.25, "tensor": [[1.26, 0, 0], [0, 1.26, 0], [0, 0, 1.21]]}, {"site": "Rb2", "mean": 1.26, "tensor": [[1.27, 0, 0], [0, 1.27, 0], [0, 0, 1.24]]}, {"site": "Zn1", "mean": 2.39, "tensor": [[2.4, 0, 0], [0, 2.4, 0], [0, 0, 2.35]]}, {"site": "Zn2", "mean": 2.24, "tensor": [[2.17, 0, 0], [0, 2.17, 0], [0, 0, 2.37]]}, {"site": "F1", "mean": -1.15, "tensor": [[-0.95, 0, 0], [0, -1.23, 0], [0, 0, -1.27]]}, {"site": "F2", "mean": -1.2, "tensor": [[-0.94, 0, 0], [0, -1.48, -0.35], [0, -0.36, -1.16]]}]}, "measured": ["Measured on RbZnF3 (Pm-3m): refractive index 1.508 (powder, at 589 nm, grain immersion)."], "structure": {"cell": {"a": 5.889, "c": 14.405}, "sites": [["Rb", "2b", 0, 0, 0.25], ["Rb", "4f", "1/3", "2/3", 0.0957], ["Zn", "2a", 0, 0, 0], ["Zn", "4f", "1/3", "2/3", 0.6536], ["F", "6h", 0.5167, 0.0334, 0.25], ["F", "12k", 0.1656, 0.3312, 0.5799]], "relaxed_in": "r²SCAN", "starting_structure": "a measured one from the Crystallography Open Database"}, "ground_state": {"method": "r²SCAN", "program": "dft", "energy_above_hull_meV_per_atom": 0, "magnetic_order": "none"}, "run_times": {"this_property": ["HSE06 single point (30 atoms, 9 k-points): 13 s on 16 vCPUs (AMD EPYC).", "HSE06 DFPT permittivity and Born charges with their ground state (30 atoms, 9 k-points, further k-points of its own for the field's response): 58 s on 16 vCPUs (AMD EPYC).", "Together these used 19 vCPU-minutes."]}}